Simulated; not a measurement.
{"formula": "SrRh6B4", "space_group": "P6/mmm", "property": "electric field gradients and quadrupole couplings", "method": {"name": "r²SCAN", "program": "dft", "known_error": "In our tests on 74 crystals, 83 quadrupole couplings of various elements lay typically 10% from the measured ones, and within 25% four times in five, though small ones can be far off."}, "notes": ["The gradients are for atoms at rest. Vzz is the tensor's principal value of largest size. A coupling is the size of eQVzz/h, for the isotope's tabulated quadrupole moment Q (Stone, IAEA, INDC(NDS)-0833, 2021). A site's number counts its element's sites in the structure's order."], "caution": "Some of these results are doubtful; see the notes after them.", "structure": {"cell": {"a": 5.651, "c": 5.591}, "sites": [["Sr", "1a", 0, 0, 0], ["Rh", "6i", 0.5, 0, 0.2527], ["B", "2c", "1/3", "2/3", 0], ["B", "2d", "1/3", "2/3", 0.5]], "relaxed_in": "r²SCAN", "starting_structure": "a calculated one, made by putting other elements into a structure from the Materials Project or the Crystallography Open Database and relaxing it with the learned potential PET-OMat"}, "values": {"sites": {"Sr": {"Vzz_1e21_V_per_m2": 9.05, "asymmetry": 0.0, "isotope": "87Sr", "quadrupole_coupling_size_MHz": 66.7, "highest_NQR_line_MHz": 11.1}, "Rh": {"Vzz_1e21_V_per_m2": 3.63, "asymmetry": 0.61}, "B1": {"Vzz_1e21_V_per_m2": 0.12, "asymmetry": 0.0, "Vzz_axis": "along c", "isotope": "11B", "quadrupole_coupling_size_MHz": 0.117, "highest_NQR_line_MHz": 0.058}, "B2": {"Vzz_1e21_V_per_m2": 0.05, "asymmetry": 0.0, "Vzz_axis": "along c", "isotope": "11B", "quadrupole_coupling_size_MHz": 0.051, "highest_NQR_line_MHz": 0.025}}}, "ground_state": {"method": "r²SCAN", "program": "dft", "energy_above_hull_meV_per_atom": 57, "magnetic_order": "none"}, "notes_on_the_results": {"notes": ["By Löwdin's projections, B1's p orbital along the axis of Vzz holds 0.80 electrons, and the two across it 0.83 each on average; B2's p orbital along the axis of Vzz holds 0.79 electrons, and the two across it 0.82 each on average. These counts move charge from anions to cations, so they compare only between sites with like neighbours, and to about 0.03 electron. In our tests an imbalance of under 0.2 electron followed the gradient poorly.", "At Sr and Rh, a coarser mesh of k-points may change the gradient by up to a quarter, or by 0.04 × 10²¹ V/m² where it is small."]}, "run_times": {"this_property": ["r²SCAN single point with electric field gradients, 2 runs (11 atoms): 13 s (9×9×9 k-mesh) and 18 s (1,452 k-points) on 4 vCPUs (AMD EPYC).", "r²SCAN single point (11 atoms, 9×9×9 k-mesh): 17 s on 4 vCPUs (AMD EPYC).", "Together these used 3.2 vCPU-minutes."]}}